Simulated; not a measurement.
{"formula": "TlCaTeI", "space_group": "R3m", "property": "effective masses", "method": {"name": "r²SCAN+rVV10 without spin–orbit coupling or phonons, as the bare bands' conductivity masses, averaged over each edge's carriers at 300 K", "program": "The DFT code and BoltzTraP2 26.3.1", "known_error": "Without spin–orbit coupling, masses in compounds of Tl, Pb, Bi, Po or At can be far off, and in our tests on two lead chalcogenides were about four times the measured ones or more."}, "notes": ["A carrier's mass is the harmonic mean over directions.", "The distance to the next band is the least at one k-point, among the states within 0.1 eV of the edge.", "Spin–orbit coupling on its heavy atoms can change the masses markedly.", "Coordinates of k are in the reciprocal axes of the conventional cell.", "The remaining notes are on the crystal's structure and ground state.", "Without spin–orbit coupling, the gap in r²SCAN+rVV10 of a halide of Tl or Pb is typically about 10% too narrow.", "With spin–orbit coupling a gap in r²SCAN+rVV10 is usually too narrow, so it needn't be nearer the real one than the gap without."], "structure": {"cell": {"a": 4.51, "c": 25.328}, "sites": [["Tl", "3a", 0, 0, 0], ["Ca", "3a", 0, 0, 0.1878], ["Te", "3a", 0, 0, 0.5886], ["I", "3a", 0, 0, 0.7801]], "relaxed_in": "r²SCAN+rVV10", "starting_structure": "a calculated one from the Alexandria database"}, "values": {"electron_mass_mₑ": 1.2, "electron_masses_by_direction_mₑ": {"in the ab plane": 0.84, "along c": 6.0}, "electron_density_of_states_mass_mₑ": 3.8, "effective_density_of_conduction_states_at_300_K_per_cm3": 1.9e+20, "conduction_bottom_at": "near k = (0.32, 0.32, 1.39)", "distance_to_the_next_conduction_band_eV": 0.4, "hole_mass_mₑ": 0.53, "hole_masses_by_direction_mₑ": {"in the ab plane": 0.76, "along c": 0.33}, "hole_density_of_states_mass_mₑ": 0.55, "effective_density_of_valence_states_at_300_K_per_cm3": 1e+19, "valence_top_at": "zone-boundary point k = (0, 0, 1.5)", "distance_to_the_next_valence_band_eV": 0.42}, "ground_state": {"method": "r²SCAN+rVV10", "program": "dft", "energy_above_hull_meV_per_atom": 34, "magnetic_order": "none"}, "run_times": {"this_property": ["r²SCAN+rVV10 single point with band energies, 5 runs (4 atoms, 64 k-points): from 6 s (bands at 1 k-point) to 47 s (bands at 250 k-points) on 4 vCPUs (Intel Xeon), summing to 1.9 min.", "r²SCAN+rVV10 single point with band energies, 2 runs (4 atoms, 64 k-points, bands at 320 k-points): 8 to 15 s each on 16 vCPUs (Intel Xeon).", "BoltzTraP2, band interpolation and Boltzmann transport (4 atoms, 5 bands, 527 irreducible k-points): 25 s on 4 vCPUs (AMD EPYC).", "Together these used 15 vCPU-minutes."]}}